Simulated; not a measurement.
{"series": "A radical breaks one of a surface atom's bonds (the surface: Si₀.₅Ge₀.₅(100)-(2×1), with one Cl on each dimer atom; the site: 5; the bond: to *SiCl (a dimer bond); the atom's end groups: Cl; the atom's bonds to the solid: 3; the atom that the radical attacks: the reacting one)", "what_changes": "the etchant", "about": "These values are gathered from the members' own records, and the series may have further members that aren't given here. A pair of members is compared in the methods that have both. The methods disagree on it if two put it in opposite orders, each by more than any stated margin, and it's otherwise too close to tell if one is within that margin. Signs are counted likewise. A percentage is null where the mean size is within the margin. Agreement between methods doesn't show that they're right.", "quantities": [{"quantity": "the reaction energy, in eV", "methods_and_checks": [{"for": ["Cl"], "about": "Plane-wave PAW DFT on slabs in VASP 6.6.1, with no zero-point terms. A learned potential proposed the structures, r²SCAN+rVV10 converged them, and any other method is a single point on those. For five abstractions of H from silanes and germane by H or Br atoms in the gas, whose measured activation energies are 0.03 to 0.22 eV, r²SCAN+rVV10 and HSE06-D3(BJ) gave no barrier, and CCSD(T) on r²SCAN+rVV10's paths was 67% too low, so all missed our mark. The highest step of one atom's removal didn't predict the measured activation energies of eight whole etches of Si and SiO₂, and missed our mark. Three of those, all by halogens or their atoms, had a stage for which no path to a stable product was found, and the other five were off by 0.8 eV on average (about 80%). These checks, and any counts of repeated searches, are from calculations in our DFT code, another code. The quickest 26 of 28 steps that were searched afresh in both codes had the same sort of outcome, though in one a search found only a part of the path. Their r²SCAN+rVV10 barriers and other energies differed by a mean 0.018 eV (under 2%), and by at most 0.05 eV but for two reaction energies (0.13 and 0.28 eV), whose searches probably found different products. The other 2 weren't compared. RPBE has no dispersion term, so can put a state that dispersion binds, as it does a large adsorbed molecule, far too high. The methods' agreement is therefore also counted without it."}, {"for": ["H"], "about": "Plane-wave PAW DFT on slabs in VASP 6.6.1, with no zero-point terms. A learned potential proposed the structures, r²SCAN+rVV10 converged them, and any other method is a single point on those. For five abstractions of H from silanes and germane by H or Br atoms in the gas, whose measured activation energies are 0.03 to 0.22 eV, r²SCAN+rVV10 and HSE06-D3(BJ) gave no barrier, and CCSD(T) on r²SCAN+rVV10's paths was 67% too low, so all missed our mark. The highest step of one atom's removal didn't predict the measured activation energies of eight whole etches of Si and SiO₂, and missed our mark. Three of those, all by halogens or their atoms, had a stage for which no path to a stable product was found, and the other five were off by 0.8 eV on average (about 80%). These checks, and any counts of repeated searches, are from calculations in our DFT code, another code. The quickest 26 of 28 steps that were searched afresh in both codes had the same sort of outcome, though in one a search found only a part of the path. Their r²SCAN+rVV10 barriers and other energies differed by a mean 0.018 eV (under 2%), and by at most 0.05 eV but for two reaction energies (0.13 and 0.28 eV), whose searches probably found different products. The other 2 weren't compared. RPBE has no dispersion term, so can put a state that dispersion binds, as it does a large adsorbed molecule, far too high. The methods' agreement is therefore also counted without it. A value “on a cluster” is a hybrid's on the slab, corrected to the named method on a cluster that is cut from it, and so isn't independent of that hybrid's."}], "members": [{"member": "Cl", "note": "Its own record lists a doubt. It's to the lowest product found.", "r²SCAN+rVV10": -1.44, "HSE06-D3(BJ)": -1.42, "rev-vdW-DF2": -1.47, "RPBE": -0.62}, {"member": "H", "note": "Its own record lists a doubt.", "r²SCAN+rVV10": -1.24, "HSE06-D3(BJ)": -1.18, "rev-vdW-DF2": -1.31, "RPBE": -0.92, "ωB97M-V on a cluster": -1.23}], "agreement": {"margin": 0.03, "all methods but RPBE and ωB97M-V on a cluster": {"on_each_member's_sign": {"agree": 2, "disagree": 0}, "on_each_pair's_order": {"agree": 1, "disagree": 0}}, "all methods": {"on_each_member's_sign": {"agree": 2, "disagree": 0}, "on_each_pair's_order": {"agree": 0, "disagree": 1}}, "HSE06-D3(BJ) against r²SCAN+rVV10": {"on_each_member's_sign": {"agree": 2, "disagree": 0}, "on_each_pair's_order": {"agree": 1, "disagree": 0}, "mean_difference": 0.04, "mean_absolute_difference_as_percent_of_the_mean_size": 3.0, "mean_absolute_difference_in_changes_between_members_as_percent_of_their_mean_size": 20.0}, "rev-vdW-DF2 against r²SCAN+rVV10": {"on_each_member's_sign": {"agree": 2, "disagree": 0}, "on_each_pair's_order": {"agree": 1, "disagree": 0}, "mean_difference": -0.05, "mean_absolute_difference_as_percent_of_the_mean_size": 3.7, "mean_absolute_difference_in_changes_between_members_as_percent_of_their_mean_size": 20.0}, "RPBE against r²SCAN+rVV10": {"on_each_member's_sign": {"agree": 2, "disagree": 0}, "on_each_pair's_order": {"agree": 0, "disagree": 1}, "mean_difference": 0.57, "mean_absolute_difference_as_percent_of_the_mean_size": 42.5, "mean_absolute_difference_in_changes_between_members_as_percent_of_their_mean_size": 250.0}}}]}